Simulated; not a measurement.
{"formula": "Na3LaNp2Te6", "space_group": "C2/m", "property": "Bader charges", "method": {"name": "r²SCAN+rVV10, with Bader's analysis of the density", "program": "our DFT code", "known_error": "In our tests on over 100 crystals, our DFT code's and VASP's mean charges of an element differed by 0.01 e in the median, and by about 0.3 e at most, in perchlorates, where our DFT code's match a calculation with all the electrons."}, "notes": ["A Bader charge is not an oxidation state: in a salt it's usually smaller, and in an alloy it also counts how the atoms share the space.", "Our own script averages the atoms' charges, and gives any maximum of the density on a bond between two like atoms of a non-metal or metalloid to those atoms.", "The values leave out spin–orbit coupling.", "The remaining notes are on the crystal's structure and ground state.", "A partly filled 5f shell has several states in r²SCAN, and a calculation can end in one that is up to 0.1 eV per atom above the lowest, with another gap and another ranking of the magnetic orders.", "The ground state's moments on neptunium are the spins alone, without the orbital moments that spin–orbit coupling brings. The real moments on neptunium, and their order, may be quite different, or they may vanish.", "Spin–orbit coupling, which is left out, splits the 5f bands of neptunium, and may change the band gap markedly.", "With moments on an open 5f shell, the gap in r²SCAN+rVV10 was typically one to two thirds of HSE06's in our tests, both without spin–orbit coupling, which may narrow them.", "r²SCAN+rVV10 can choose the wrong magnetic order, or give one to a crystal that really has none."], "caution": "The crystal's structure or ground state is in some doubt; see the notes after the results.", "structure": {"cell": {"a": 7.873, "b": 13.666, "c": 7.857, "beta": 109.6}, "sites": [["Na", "2a", 0, 0, 0], ["Na", "4g", 0, 0.3347, 0], ["La", "2d", 0, 0.5, 0.5], ["Np", "4h", 0, 0.1668, 0.5], ["Te", "4i", 0.2421, 0, 0.7431], ["Te", "8j", 0.2498, 0.169, 0.257]], "relaxed_in": "r²SCAN+rVV10", "starting_structure": "a calculated one from the Alexandria database"}, "values": {"mean_charges_e": {"Na": 0.86, "La": 1.74, "Np": 1.68, "Te": -1.28}, "mean_basin_volumes_Å3": {"Na": 10.2, "La": 23.4, "Np": 23.9, "Te": 49.4}}, "ground_state": {"method": "r²SCAN+rVV10", "program": "our DFT code", "energy_above_hull_meV_per_atom": 0, "magnetic_order": "ferromagnetic", "kind_of_order_is_decided_in_this_method": false}, "notes_on_the_results": {"notes": ["The remaining notes are on the crystal's structure and ground state.", "The magnetic order is undecided, since the lowest states are too close to rank with confidence.", "The gap depends on the order: in r²SCAN+rVV10 and on the same k-points, another state, with opposed spins and no net moment, has a gap that is 0.25 eV wider.", "The magnetic order is in doubt, since the runs that ranked the orders may have filled the orbitals differently."]}, "run_times": {"this_property": ["Our DFT code, r²SCAN+rVV10 single point with Bader charges (12 atoms, 144 k-points, spin-polarised): 14 min on 16 vCPUs (Intel Xeon)."]}}